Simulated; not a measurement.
{"material": "P6₃/mmc NbSe₂(0001) on P2₁/m ZrTe₃(001)", "family": "joints between two conductors", "design": {"substrate": "ZrTe3", "film": "NbSe2", "fit": 1}, "method": "One abrupt interface between two stoichiometric slabs in vacuum, at 0 K, with the film strained to the substrate. Indices are on the axes of each space group's standard setting. Each crystal was relaxed beforehand in r²SCAN+rVV10 in VASP. The learned potential PET-MAD ranked its faces and endings, and with D3 chose the arrangement, and but for magnetic metals and some other magnets set the film's thinning and inner displacements and each slab's far face, which DFT holds as they are. r²SCAN+rVV10 in our DFT code (PAW, 480 eV, dipole correction) relaxed up to 6 Å on each side of the interface, and the same atoms of each slab alone, for up to three pairs of endings. The values are those of the pair with the highest work of separation less the cost of its two cuts, which is the potential's less what the bare slabs gain in DFT.", "check_against_measurements": {"summary": "The works were compared with published values for 30 pairs. The 6 pairs of solid elements, whose values rest on estimated surface energies, were 0.27 J/m² off (root mean square), but the 24 of a metal on a carbide, nitride or boride, mostly measured as liquid drops and then raised by 28% (the median by which the solid metals' calculated surface energies exceed their liquids' measured surface tensions), were 1.3 J/m² too high on average, and their differences hardly beat predicting none (1.15 against 1.26 J/m²). The work functions of 41 faces, nearly all of elements, were 0.31 eV off, and 0.11 eV too low on average. Works between other compounds, and the distance, are unchecked. About a fifth of the library was added after this comparison: most of its magnets, ordered alloys and semimetals, every crystal of over 24 atoms, and those with Pr, Nd or a noble gas.", "properties": {"work of separation": {"bar": "missed, with an error in a change of 1.18 J/m², against a bar of 0.45 and 1.44 for predicting no change", "least_change_taken_as_resolved": "1.45 J/m²"}, "contact potential": {"bar": "missed, with an error in a change of 0.41 eV, against a bar of 0.30 and 0.82 for predicting no change", "least_change_taken_as_resolved": "0.45 eV"}}}, "warnings": ["Nothing tests how far the two crystals would react in time, or whether this interface could be grown. Other faces, endings or oxygen contents can give very different values."], "substrate": {"formula": "ZrTe3", "space_group": "P2_1/m", "lattice_lengths_A": [5.916, 3.972, 10.22], "face": "(001)", "cells_in_the_ending": 1, "outer_planes_before_relaxing": "Te₂, Zr at 1.7 Å, Te at 2.9 Å", "on_the_relaxed_bare_face": "each element's outermost atom lies at a depth of 0.0 Å for Te and 1.7 Å for Zr", "bare_work_function_eV": 4.87}, "film": {"formula": "NbSe2", "space_group": "P6_3/mmc", "lattice_lengths_A": [3.467, 3.467, 12.687], "face": "(0001)", "cells_in_the_ending": 1, "outer_planes_before_relaxing": "Se, Nb at 1.7 Å", "on_the_relaxed_bare_face": "each element's outermost atom lies at a depth of 0.0 Å for Se and 1.7 Å for Nb", "note": "The lattice lengths are the unstrained crystal's, and the bare levels the strained film's.", "bare_work_function_eV": 5.69}, "fit": "12 cells of NbSe₂(0001) on 5 of ZrTe₃(001), with [1-100] along [100], in 117.5 Å² and 152 atoms; the film is strained by −1.5% and −4.5% in the plane and +2.1% along its normal", "values": {"work_of_separation_J_per_m2": 0.38, "shortest_distance_across_A": 3.7, "contact_potential_eV": 0.83}, "standard_errors": {}, "definitions": {"work_of_separation_J_per_m2": "The energy to part the interface into two relaxed slabs, with the film still strained.", "shortest_distance_across_A": "The shortest distance between an atom of the substrate and one of the film.", "contact_potential_eV": "The film's work function less the substrate's, on the bare faces that join."}, "search": ["the learned potential PET-MAD, with D3's dispersion, relaxed 32 placings, and has a work of separation of 0.38 J/m² for this one", "ZrTe₃ ends, before relaxing and in one cell of its face, in Te₂, Zr at 1.7 Å, Te at 2.9 Å", "NbSe₂ ends, before relaxing and in one cell of its face, in Se, Nb at 1.7 Å"], "other_endings": [], "bonding": "shortest distance across 3.70 Å (Se–Te, the film's atom first); contacts within 1.17 times their covalent radii and 0.7 Å of both atoms' shortest: none", "structure": {"cell_A": [[0.0, 5.916, 0.0], [-19.858, 0.0, 0.0], [0.0, 0.0, 43.2]], "symbols": "Te Te Zr Te Te Zr Te Te Te Te Zr Te Te Zr Te Te Te Te Zr Te Te Zr Te Te Te Te Zr Te Te Zr Te Te Te Te Zr Te Te Zr Te Te Te Te Zr Te Te Zr Te Te Te Te Zr Te Te Zr Te Te Te Te Zr Te Te Zr Te Te Te Te Zr Te Te Zr Te Te Te Te Zr Te Te Zr Te Te Se Nb Se Se Nb Se Se Nb Se Se Nb Se Se Nb Se Se Nb Se Se Nb Se Se Nb Se Se Nb Se Se Nb Se Se Nb Se Se Nb Se Se Nb Se Se Nb Se Se Nb Se Se Nb Se Se Nb Se Se Nb Se Se Nb Se Se Nb Se Se Nb Se Se Nb Se Se Nb Se Se Nb Se", "substrate_atoms": 80, "positions_from_the_learned_potential_A": [[-14.89, 1.0, 6.65], [-14.89, 3.79, 6.69], [-12.91, 2.37, 8.36], [-12.91, 5.34, 9.51], [-14.89, 2.37, 10.57], [-14.89, 5.33, 11.7], [-12.91, 3.91, 13.37], [-12.91, 0.79, 13.44], [-14.89, 2.37, 16.74], [-14.89, 5.16, 16.82], [-12.91, 3.75, 18.48], [-12.91, 0.79, 19.61], [-14.9, 3.74, 20.68], [-14.89, 0.79, 21.82], [-12.9, 5.3, 23.49], [-12.91, 2.2, 23.49], [-10.92, 1.0, 6.65], [-10.92, 3.79, 6.69], [-8.94, 2.37, 8.36], [-8.94, 5.34, 9.51], [-10.92, 2.37, 10.57], [-10.92, 5.33, 11.7], [-8.94, 3.91, 13.37], [-8.94, 0.79, 13.44], [-10.92, 2.37, 16.74], [-10.92, 5.16, 16.82], [-8.94, 3.75, 18.48], [-8.94, 0.79, 19.61], [-10.92, 3.75, 20.68], [-10.92, 0.79, 21.82], [-8.94, 5.3, 23.49], [-8.93, 2.19, 23.5], [-6.95, 1.0, 6.65], [-6.95, 3.79, 6.69], [-4.96, 2.37, 8.36], [-4.96, 5.34, 9.51], [-6.95, 2.37, 10.57], [-6.95, 5.33, 11.7], [-4.96, 3.91, 13.37], [-4.96, 0.79, 13.44], [-6.95, 2.37, 16.74], [-6.95, 5.16, 16.82], [-4.96, 3.75, 18.48], [-4.97, 0.79, 19.61], [-6.95, 3.74, 20.68], [-6.96, 0.79, 21.82], [-4.97, 5.29, 23.47], [-4.95, 2.16, 23.52], [-2.98, 1.0, 6.65], [-2.98, 3.79, 6.69], [-0.99, 2.37, 8.36], [-0.99, 5.34, 9.51], [-2.98, 2.37, 10.57], [-2.98, 5.33, 11.7], [-0.99, 3.91, 13.37], [-0.99, 0.79, 13.44], [-2.98, 2.37, 16.74], [-2.98, 5.16, 16.82], [-0.99, 3.75, 18.48], [-0.99, 0.79, 19.61], [-2.98, 3.74, 20.68], [-2.98, 0.79, 21.81], [-0.99, 5.3, 23.47], [-0.99, 2.16, 23.52], [-18.86, 1.0, 6.65], [-18.87, 3.79, 6.69], [-16.88, 2.37, 8.36], [-16.88, 5.34, 9.51], [-18.87, 2.37, 10.57], [-18.87, 5.33, 11.7], [-16.88, 3.91, 13.37], [-16.88, 0.79, 13.44], [-18.87, 2.37, 16.74], [-18.87, 5.16, 16.82], [-16.88, 3.75, 18.48], [-16.88, 0.79, 19.61], [-18.87, 3.74, 20.68], [-18.86, 0.79, 21.82], [-16.88, 5.3, 23.49], [-16.89, 2.19, 23.5], [-12.82, 4.83, 36.55], [-12.82, 2.87, 34.85], [-12.82, 4.84, 33.16], [-14.48, 3.8, 30.23], [-12.82, 2.84, 28.52], [-14.48, 3.81, 26.8], [-16.13, 4.83, 36.55], [-16.13, 2.87, 34.85], [-16.13, 4.84, 33.16], [-17.79, 3.81, 30.21], [-16.14, 2.83, 28.52], [-17.79, 3.81, 26.81], [-14.48, 1.87, 36.55], [-14.48, 5.83, 34.85], [-14.48, 1.88, 33.16], [-16.13, 0.86, 30.21], [-14.47, 5.74, 28.54], [-16.11, 0.85, 26.84], [-19.44, 4.83, 36.55], [-19.44, 2.87, 34.85], [-19.44, 4.84, 33.16], [-1.24, 3.82, 30.2], [-19.44, 2.8, 28.52], [-1.24, 3.81, 26.82], [-17.79, 1.87, 36.55], [-17.79, 5.83, 34.85], [-17.79, 1.88, 33.16], [-19.44, 0.85, 30.21], [-17.77, 5.76, 28.52], [-19.42, 0.85, 26.8], [-2.89, 4.83, 36.55], [-2.89, 2.87, 34.85], [-2.89, 4.84, 33.16], [-4.54, 3.82, 30.2], [-2.89, 2.79, 28.52], [-4.53, 3.81, 26.82], [-1.24, 1.87, 36.55], [-1.24, 5.83, 34.85], [-1.24, 1.88, 33.16], [-2.89, 0.85, 30.21], [-1.23, 5.79, 28.5], [-2.89, 0.85, 26.79], [-6.2, 4.83, 36.55], [-6.2, 2.87, 34.85], [-6.2, 4.84, 33.16], [-7.85, 3.81, 30.22], [-6.19, 2.81, 28.51], [-7.84, 3.81, 26.8], [-4.55, 1.87, 36.55], [-4.55, 5.83, 34.85], [-4.55, 1.88, 33.16], [-6.2, 0.85, 30.21], [-4.55, 5.78, 28.5], [-6.22, 0.85, 26.81], [-9.51, 4.83, 36.55], [-9.51, 2.87, 34.85], [-9.51, 4.84, 33.16], [-11.16, 3.8, 30.23], [-9.51, 2.83, 28.52], [-11.16, 3.81, 26.8], [-7.86, 1.87, 36.55], [-7.86, 5.83, 34.85], [-7.86, 1.88, 33.16], [-9.51, 0.86, 30.21], [-7.86, 5.75, 28.52], [-9.52, 0.86, 26.85], [-11.17, 1.87, 36.55], [-11.17, 5.83, 34.85], [-11.17, 1.88, 33.16], [-12.82, 0.86, 30.21], [-11.16, 5.74, 28.54], [-12.82, 0.85, 26.87]], "relaxed_positions_A": [[-14.89, 1.0, 6.65], [-14.89, 3.79, 6.69], [-12.91, 2.37, 8.36], [-12.91, 5.34, 9.51], [-14.89, 2.37, 10.57], [-14.89, 5.33, 11.7], [-12.91, 3.91, 13.37], [-12.91, 0.79, 13.44], [-14.89, 2.37, 16.74], [-14.89, 5.16, 16.82], [-12.91, 3.75, 18.48], [-12.91, 0.79, 19.61], [-14.89, 3.75, 20.68], [-14.89, 0.8, 21.81], [-12.91, 5.33, 23.52], [-12.91, 2.19, 23.52], [-10.92, 1.0, 6.65], [-10.92, 3.79, 6.69], [-8.94, 2.37, 8.36], [-8.94, 5.34, 9.51], [-10.92, 2.37, 10.57], [-10.92, 5.33, 11.7], [-8.94, 3.91, 13.37], [-8.94, 0.79, 13.44], [-10.92, 2.37, 16.74], [-10.92, 5.16, 16.82], [-8.94, 3.75, 18.48], [-8.94, 0.79, 19.6], [-10.92, 3.75, 20.68], [-10.92, 0.8, 21.81], [-8.94, 5.32, 23.51], [-8.94, 2.18, 23.52], [-6.95, 1.0, 6.65], [-6.95, 3.79, 6.69], [-4.96, 2.37, 8.36], [-4.96, 5.34, 9.51], [-6.95, 2.37, 10.57], [-6.95, 5.33, 11.7], [-4.96, 3.91, 13.37], [-4.96, 0.79, 13.44], [-6.95, 2.37, 16.74], [-6.95, 5.16, 16.82], [-4.96, 3.75, 18.48], [-4.97, 0.8, 19.6], [-6.95, 3.75, 20.68], [-6.96, 0.79, 21.81], [-4.97, 5.32, 23.5], [-4.97, 2.16, 23.54], [-2.98, 1.0, 6.65], [-2.98, 3.79, 6.69], [-0.99, 2.37, 8.36], [-0.99, 5.34, 9.51], [-2.98, 2.37, 10.57], [-2.98, 5.33, 11.7], [-0.99, 3.91, 13.37], [-0.99, 0.79, 13.44], [-2.98, 2.37, 16.74], [-2.98, 5.16, 16.82], [-0.99, 3.75, 18.48], [-0.99, 0.8, 19.61], [-2.98, 3.75, 20.68], [-2.98, 0.79, 21.8], [-0.99, 5.31, 23.49], [-0.99, 2.15, 23.55], [-18.86, 1.0, 6.65], [-18.87, 3.79, 6.69], [-16.88, 2.37, 8.36], [-16.88, 5.34, 9.51], [-18.87, 2.37, 10.57], [-18.87, 5.33, 11.7], [-16.88, 3.91, 13.37], [-16.88, 0.79, 13.44], [-18.87, 2.37, 16.74], [-18.87, 5.16, 16.82], [-16.88, 3.75, 18.48], [-16.88, 0.79, 19.6], [-18.87, 3.75, 20.68], [-18.86, 0.79, 21.81], [-16.88, 5.32, 23.51], [-16.88, 2.18, 23.53], [-12.82, 4.81, 36.73], [-12.82, 2.85, 35.02], [-12.82, 4.81, 33.33], [-14.47, 3.79, 30.34], [-12.8, 2.85, 28.62], [-14.47, 3.79, 26.88], [-16.13, 4.81, 36.73], [-16.13, 2.85, 35.02], [-16.13, 4.81, 33.33], [-17.79, 3.79, 30.33], [-16.13, 2.86, 28.62], [-17.79, 3.8, 26.89], [-14.47, 1.85, 36.73], [-14.47, 5.81, 35.02], [-14.47, 1.85, 33.33], [-16.13, 0.85, 30.28], [-14.47, 5.7, 28.63], [-16.11, 0.85, 26.95], [-19.44, 4.81, 36.73], [-19.44, 2.85, 35.02], [-19.44, 4.81, 33.33], [-1.23, 3.8, 30.33], [-19.44, 2.84, 28.62], [-1.23, 3.8, 26.9], [-17.78, 1.85, 36.73], [-17.78, 5.81, 35.02], [-17.78, 1.85, 33.33], [-19.44, 0.85, 30.28], [-17.77, 5.72, 28.62], [-19.43, 0.85, 26.93], [-2.89, 4.81, 36.73], [-2.89, 2.85, 35.02], [-2.89, 4.81, 33.33], [-4.54, 3.8, 30.33], [-2.89, 2.84, 28.61], [-4.54, 3.8, 26.9], [-1.23, 1.85, 36.73], [-1.23, 5.81, 35.02], [-1.23, 1.85, 33.33], [-2.89, 0.85, 30.28], [-1.23, 5.73, 28.61], [-2.89, 0.85, 26.92], [-6.2, 4.81, 36.73], [-6.2, 2.85, 35.02], [-6.2, 4.81, 33.33], [-7.85, 3.79, 30.33], [-6.18, 2.84, 28.62], [-7.85, 3.79, 26.89], [-4.54, 1.85, 36.73], [-4.54, 5.81, 35.02], [-4.54, 1.85, 33.33], [-6.2, 0.85, 30.28], [-4.54, 5.73, 28.61], [-6.21, 0.85, 26.94], [-9.51, 4.81, 36.73], [-9.51, 2.85, 35.02], [-9.51, 4.81, 33.33], [-11.16, 3.8, 30.34], [-9.53, 2.85, 28.62], [-11.16, 3.8, 26.87], [-7.85, 1.85, 36.73], [-7.85, 5.81, 35.02], [-7.85, 1.85, 33.33], [-9.51, 0.85, 30.29], [-7.86, 5.71, 28.62], [-9.52, 0.85, 26.96], [-11.16, 1.85, 36.73], [-11.16, 5.81, 35.02], [-11.16, 1.85, 33.33], [-12.82, 0.85, 30.29], [-11.16, 5.71, 28.63], [-12.82, 0.85, 26.97]], "largest_force_eV_per_A": 0.075}, "run_times": ["structure search with the learned potential PET-MAD and D3 (152 atoms): 137 s on 16 vCPUs (AMD EPYC).", "r²SCAN+rVV10 relaxation of a slab in our DFT code, 3 runs (72 to 152 atoms): 98 to 1,824 s each on 16 vCPUs (AMD EPYC).", "r²SCAN+rVV10 single point of a slab in our DFT code, 3 runs (72 to 152 atoms): 45 to 470 s each on 16 vCPUs (AMD EPYC)."]}